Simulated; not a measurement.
{"material": "amorphous Bi₃₉Ta₃₃Hf₂₈ oxide", "nominal_atomic_percent": {"Bi": 13.13, "Hf": 9.43, "O": 66.33, "Ta": 11.11}, "how_its_cells_were_made": "The learned potential PET-MAD-S 1.6 cooled 6 melts of about 99 atoms (starting temperature 4400 to 4500 K) at 97 to 99 K/ps, with its pressure corrected to DFT's, to 45% of their starting temperature, and then to 300 K in a few ps. VASP, in r²SCAN+rVV10 without spin, then relaxed each glass's atoms and volume at 0 K. Springs kept the hot anions from pairing. So fast a quench leaves more disorder than a real glass has, and the composition may really crystallise or unmix.", "cell": "Number 6 of 6. One cell's values scatter about the glass's.", "atoms_in_the_cell": {"Bi": 13, "Hf": 9, "O": 65, "Ta": 11}, "structure": {"method": "A learned potential's quench, last relaxed in r²SCAN+rVV10 by our DFT code.", "cubic_cell_side_angstrom": 11.23, "positions_angstrom": {"Bi": [[2.99, 5.29, 10.13], [4.73, 0.77, 3.57], [0.8, 4.14, 2.45], [7.42, 8.08, 5.7], [1.2, 7.84, 1.43], [7.87, 10.37, 2.84], [0.77, 2.07, 9.88], [3.23, 7.12, 3.95], [1.91, 10.36, 4.85], [7.44, 3.55, 3.24], [7.9, 8.85, 11.22], [6.83, 5.09, 11.09], [10.66, 5.8, 10.19]], "Hf": [[0.75, 0.11, 1.49], [3.78, 4.19, 5.3], [7.23, 0.95, 5.8], [4.98, 9.15, 8.44], [9.9, 10.6, 7.29], [7.19, 0.37, 9.17], [1.87, 8.28, 8.55], [0.74, 2.24, 6.43], [1.24, 5.52, 7.17]], "O": [[2.07, 1.21, 0.19], [6.81, 1.05, 3.61], [0.84, 1.03, 4.81], [4.5, 3.15, 6.96], [10.65, 3.07, 4.94], [2.76, 6.41, 8.33], [4.82, 2.88, 3.87], [2.47, 1.06, 6.87], [5.87, 1.24, 10.5], [8.35, 0.24, 0.79], [3.64, 7.92, 1.55], [6.38, 9.77, 9.92], [5.96, 4.59, 8.88], [3.2, 9.38, 7.6], [7.86, 3.0, 5.53], [2.74, 5.88, 5.58], [1.79, 6.16, 2.83], [1.23, 7.66, 6.65], [6.02, 9.74, 1.65], [10.44, 10.97, 2.94], [3.98, 10.52, 0.02], [9.69, 7.67, 4.13], [4.39, 1.99, 1.53], [1.1, 8.4, 4.12], [9.33, 8.59, 6.59], [6.21, 8.16, 7.34], [0.18, 9.65, 8.39], [1.37, 4.33, 9.24], [3.57, 1.83, 9.3], [10.9, 9.56, 0.97], [6.63, 2.0, 7.62], [10.91, 0.36, 10.81], [7.73, 5.46, 1.88], [2.1, 10.57, 2.68], [7.87, 11.04, 7.3], [9.09, 10.33, 9.32], [10.83, 3.91, 7.28], [10.77, 5.97, 5.82], [9.83, 7.88, 10.38], [8.91, 5.1, 4.13], [5.1, 0.79, 5.74], [0.45, 1.89, 2.38], [8.52, 1.82, 9.72], [10.49, 6.41, 1.57], [8.21, 4.93, 7.19], [9.2, 0.61, 5.2], [7.58, 3.15, 0.72], [8.12, 8.11, 2.17], [6.99, 9.99, 4.93], [1.32, 6.29, 11.09], [11.21, 9.97, 5.76], [6.23, 7.42, 0.08], [4.01, 8.19, 9.94], [5.64, 4.98, 5.89], [5.24, 11.15, 8.22], [10.6, 2.99, 0.02], [4.4, 5.31, 3.45], [1.36, 8.96, 10.42], [2.45, 3.99, 1.07], [9.13, 2.34, 2.66], [2.48, 3.54, 3.63], [10.85, 1.1, 7.6], [2.07, 3.73, 6.47], [0.17, 6.69, 8.53], [5.09, 4.59, 0.87]], "Ta": [[4.82, 8.76, 0.45], [4.1, 1.11, 11.04], [10.75, 9.66, 10.25], [3.97, 3.85, 2.22], [10.34, 1.35, 3.82], [8.93, 1.95, 0.28], [4.18, 1.36, 7.47], [9.55, 4.43, 5.94], [9.04, 6.58, 2.68], [6.47, 3.98, 7.25], [10.97, 8.03, 5.51]]}}, "density": {"method": "The volume that VASP's r²SCAN+rVV10 gave after the learned potential's quench.", "known_error": "It was 4% from the measured density (root mean square) in 45 oxide glasses and dense films.", "g_per_cm3": 8.62}, "thermal_conductivity": {"method": "Calculated by the harmonic theory of Allen and Feldman, in r²SCAN+rVV10 without spin, by our plane-wave PAW DFT code. That relaxed the cell's atoms again at its volume, to 0.003 eV/Å, and found its force constants by perturbation theory, at 500 eV and Γ. They were interpolated to 4×4×4 wavevectors, with the long-ranged forces of the Born charges. A mode's diffusivity sums its couplings to the others by the heat flux, and we gave that sum's delta function a Gaussian's standard deviation of 0.99 meV, which is four spacings of the lower half of the modes. The modes have Bose–Einstein statistics, and the structure is frozen at every temperature. Anharmonicity, the long free paths of sound waves, any electrons' heat and a film's interfaces are left out.", "known_error": "It usually reads low, and it failed its check on films. For about 55 bulk oxide glasses at room temperature, it gave a median 0.8 of the measured value, and 0.65 to 1.1 for eight in ten. About a quarter of those were measured as diffusivities, which we multiplied by our own heat capacities. For 19 oxide and nitride films the median was 0.8 too, but that range was 0.5 to 1.6, and it predicted the changes between one laboratory's films no better than assuming none. In–Zn and In–Ga–Zn oxides read 0.45 to 0.75, and no oxide of Hf or Zr could be checked. Other temperatures are nearly unchecked, and the cold values can be much lower still, as Si₃N₄'s was at 100 K.", "at_300_k_w_per_m_k": 0.65, "along_x_y_and_z_at_300_k_w_per_m_k": [0.634, 0.649, 0.666], "by_temperature_w_per_m_k": {"100 K": 0.338, "150 K": 0.453, "200 K": 0.54, "250 K": 0.603, "300 K": 0.65, "400 K": 0.708, "500 K": 0.741, "600 K": 0.761}}, "dielectric_response": {"method": "Perturbation theory in r²SCAN+rVV10 by our DFT code, on a shifted 2×2×2 mesh, with the ions' part from the harmonic modes at Γ. One soft mode can dominate that part in a cell.", "known_error": "These weren't themselves checked against measurements. In 356 oxide cells both constants were a median 2% above those of a method in VASP, whose static constant erred by about 25% against measured oxides. That one was 1.6 to 1.8 times too high for five of nine films with much La or Zr, and only 0.4 to 0.6 of the four highest measured constants, those of Nb₂O₅, SrTa₂O₆, LaLuO₃ and a bismuth borate.", "electronic_dielectric_constant": 4.75, "static_dielectric_constant": 25.7, "mean_born_charges_e": {"Bi": 4.23, "Hf": 5.08, "O": -2.56, "Ta": 5.97}}, "run_times": ["r²SCAN+rVV10 relaxation, perturbation theory with a field and Allen–Feldman sums in our DFT code (98 atoms): 827 s on 16 vCPUs (AMD EPYC)."]}